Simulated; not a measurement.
{"formula": "Rb6CuSi2O8", "space_group": "P-1", "property": "orbital make-up of the electronic states", "method": {"name": "r²SCAN+U (U = 3 eV on Cu), with Löwdin's projections of the states", "program": "our DFT code", "known_error": "In our tests on eleven compounds of Cr to Ni, VASP's U, which acts on other orbitals than our DFT code's, gave the d states 1 to 9 points more of the valence edge, in one made the lowest empty state another band's, and moved the d states' centre up by up to 0.4 eV and the anion's p down by up to 0.6 in the five where those were compared, while another choice of orbitals often changes a share by 10 to 60% of itself."}, "notes": ["Our DFT code projects the states on free atoms' orbitals, made orthogonal by Löwdin's method, and our own script averages over energy, so counts and shares are approximate.", "A shell's centre is the mean energy of the middle 80% of its filled states, over all its element's atoms, and its marks are the means around their 10% and 90% points. Its count includes its share of the bonds, so a formally empty shell has one too.", "What a shell has below the lowest energy that is counted, as in the 2s bands of N, O and F, is left out, so its count can be short.", "Energies are from the valence-band top, and states are counted down to −12 eV, or −17 for Rb 4p. A shell may have gaps between its marks, so its centre is a mean and needn't be a level. Weight in a distant band can pull a mark far out, and the centre too.", "The U lowers the filled states of the shell that it acts on and raises the empty ones, so these figures depend on its size.", "The shares of the highest filled and the lowest empty state are means over any states that are degenerate with them. Those within 0.3 eV can differ, since a flatter band nearby can outweigh that state.", "The rest of the states lies in shells that aren't named, such as most elements' outer s, or in no orbital, as between the atoms. Most metals' empty p shells aren't projected on, so their neighbours' counts and shares take in part of that weight.", "These states are calculated without spin–orbit coupling, which would split Rb 4p.", "The remaining notes are on the crystal's structure and ground state.", "In our tests on ten oxides and oxychlorides of divalent Cu, the gap in r²SCAN with a U missed measured ones by 0.4 eV on average, and was from 1.0 too narrow to 0.4 too wide.", "r²SCAN+U can choose the wrong magnetic order, or give one to a crystal that really has none."], "caution": "The crystal's structure or ground state is in some doubt; see the notes after the results.", "structure": {"cell": {"a": 6.457, "b": 6.901, "c": 7.76, "alpha": 84.72, "beta": 87.33, "gamma": 69.86}, "sites": [["Rb", "2i", 0.1999, 0.198, 0.5212], ["Rb", "2i", 0.2755, 0.3072, 0.0482], ["Rb", "2i", 0.3444, 0.6696, 0.3349], ["Cu", "1a", 0, 0, 0], ["Si", "2i", 0.2172, 0.7477, 0.7718], ["O", "2i", 0.0095, 0.0416, 0.2465], ["O", "2i", 0.1714, 0.5466, 0.7118], ["O", "2i", 0.2445, 0.7361, 0.9861], ["O", "2i", 0.4281, 0.7827, 0.6693]], "relaxed_in": "r²SCAN+U (U = 3 eV on Cu)", "starting_structure": "a guess, made by putting other elements into another crystal's structure, and relaxing or resizing it with learned potentials"}, "values": {"filled_shells": {"Rb 4p": {"electrons_per_atom": 6.0, "centre_eV": -10.23, "lower_mark_eV": -10.7, "upper_mark_eV": -9.8}, "Cu 3d": {"electrons_per_atom": 9.3, "centre_eV": -3.7, "lower_mark_eV": -5.6, "upper_mark_eV": -1.9}, "Si 3p": {"electrons_per_atom": 0.9, "centre_eV": -3.64, "lower_mark_eV": -5.6, "upper_mark_eV": -2.0}, "O 2p": {"electrons_per_atom": 5.2, "centre_eV": -2.28, "lower_mark_eV": -4.9, "upper_mark_eV": -0.7}}, "shares_within_0.3_eV_of_the_valence_band_top_percent": {"O 2p": 78, "Cu 3d": 19, "the rest": 3}, "shares_within_0.3_eV_of_the_conduction_band_bottom_percent": {"Cu 3d": 55, "O 2p": 38, "Si 3p": 1, "the rest": 5}, "shares_of_the_highest_filled_state_percent": {"O 2p": 78, "Cu 3d": 19, "the rest": 3}, "shares_of_the_lowest_empty_state_percent": {"Cu 3d": 55, "O 2p": 38, "Si 3p": 1, "the rest": 6}}, "ground_state": {"method": "r²SCAN+U", "program": "our DFT code", "energy_above_hull_meV_per_atom": 0, "magnetic_order": "antiferromagnetic"}, "notes_on_the_results": {"notes": ["The highest energy at which Rb 4p holds most of the states is −9.70 eV, and the next band begins 3.55 eV above that.", "The remaining notes are on the crystal's structure and ground state.", "The electrons with a U may settle in several states, and this is the lowest that a search found in this cell."]}, "run_times": {"this_property": ["Our DFT code, r²SCAN+U single point with density of states (34 atoms, 36 k-points, 324-point k-mesh for the density of states, spin-polarised): 5.4 min on 16 vCPUs (Intel Xeon)."]}}